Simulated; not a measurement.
{"formula": "Y2RhIrZn", "space_group": "Imm2", "property": "electric field gradients and quadrupole couplings", "method": {"name": "r²SCAN", "program": "dft", "known_error": "These runs use's own PAW data, which differ from the ground state's."}, "notes": ["The gradients are for atoms at rest. Vzz is the tensor's principal value of largest size. A coupling is the size of eQVzz/h, for the isotope's tabulated quadrupole moment Q (Stone, IAEA, INDC(NDS)-0833, 2021).", "Spin–orbit coupling is left out, which can move the gradients at and beside Ir. In our tests it moved some heavy elements' by next to nothing, and Bi's in Bi₂Se₃ by over half."], "caution": "Some of these results are doubtful; see the notes after them.", "structure": {"cell": {"a": 4.108, "b": 8.245, "c": 5.858}, "sites": [["Y", "4d", 0, 0.2978, 0], ["Rh", "2a", 0, 0, 0.2608], ["Ir", "2a", 0, 0, 0.7306], ["Zn", "2b", 0, 0.5, 0.4961]], "relaxed_in": "r²SCAN", "starting_structure": "a calculated one from the Open Quantum Materials Database"}, "values": {"sites": {"Y": {"Vzz_1e21_V_per_m2": -6.35, "asymmetry": 0.5}, "Rh": {"Vzz_1e21_V_per_m2": -15.0, "asymmetry": 0.81}, "Ir": {"Vzz_1e21_V_per_m2": -33.7, "asymmetry": 0.8, "Vzz_axis": "along c (towards a neighbouring Rh)", "isotope": "191Ir", "quadrupole_coupling_size_MHz": 665, "highest_NQR_line_MHz": 366}, "Zn": {"Vzz_1e21_V_per_m2": 10.4, "asymmetry": 0.43, "isotope": "67Zn", "quadrupole_coupling_size_MHz": 30.7, "highest_NQR_line_MHz": 8.89}}}, "ground_state": {"method": "r²SCAN", "program": "dft", "energy_above_hull_meV_per_atom": 0, "magnetic_order": "none"}, "notes_on_the_results": {"notes": ["By Löwdin's projections in the DFT code, Ir's d orbitals hold 8.28 electrons, and dxy + dx²−y² − (dxz + dyz)/2 − dz² is +0.09, with z along the axis of Vzz. These counts move charge from anions to cations, so they compare only between sites with like neighbours, and to about 0.03 electron. A positive imbalance makes Vzz more positive, but uneven p orbitals, which aren't counted, often outweigh it.", "The gradient at Ir is less sure than the known error says.", "At Y, Rh and Zn, a coarser mesh of k-points may change the gradient by up to a quarter, or by 0.04 × 10²¹ V/m² where it is small.", "Where the asymmetry is near 1, Vzz's sign and axis say little."]}, "run_times": {"this_property": ["r²SCAN single point with electric field gradients (5 atoms, 4,000 k-points): 1.8 min on 4 vCPUs (Intel Xeon).", "r²SCAN single point with electric field gradients on a coarser k-mesh as a check (5 atoms, 2,048 k-points): 81 s on 4 vCPUs (Intel Xeon).", "r²SCAN single point (5 atoms, 864 k-points): 29 s on 4 vCPUs (AMD EPYC).", "Together these used 15 vCPU-minutes."]}}